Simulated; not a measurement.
{"formula": "CrAsO4", "space_group": "I4_1md", "property": "orbital make-up of the electronic states", "method": {"name": "r²SCAN+U (U = 1 eV on Cr), with Löwdin's projections of the states", "program": "our DFT code", "known_error": "In our tests on eleven compounds of Cr to Ni, VASP's U, which acts on other orbitals than our DFT code's, gave the d states 1 to 9 points more of the valence edge, in one made the lowest empty state another band's, and moved the d states' centre up by up to 0.4 eV and the anion's p down by up to 0.6 in the five where those were compared, while another choice of orbitals often changes a share by 10 to 60% of itself."}, "notes": ["Our DFT code projects the states on free atoms' orbitals, made orthogonal by Löwdin's method, and our own script averages over energy, so counts and shares are approximate.", "A shell's centre is the mean energy of the middle 80% of its filled states, over all its element's atoms, and its marks are the means around their 10% and 90% points. Its count includes its share of the bonds, so a formally empty shell has one too.", "What a shell has below the lowest energy that is counted, as in the 2s bands of N, O and F, is left out, so its count can be short.", "Energies are from the valence-band top, and states are counted down to −12 eV, or −17 for As 4s. A shell may have gaps between its marks, so its centre is a mean and needn't be a level. Weight in a distant band can pull a mark far out, and the centre too.", "The U lowers the filled states of the shell that it acts on and raises the empty ones, so these figures depend on its size.", "The shares of the highest filled and the lowest empty state are means over any states that are degenerate with them. Those within 0.3 eV can differ, since a flatter band nearby can outweigh that state.", "The rest of the states lies in shells that aren't named, such as most elements' outer s, or in no orbital, as between the atoms. Most metals' empty p shells aren't projected on, so their neighbours' counts and shares take in part of that weight.", "The remaining notes are on the crystal's structure and ground state.", "In our tests on oxides, the gap in r²SCAN with a U missed measured ones by 0.5 eV on average, and was about as often too wide as too narrow.", "r²SCAN+U can choose the wrong magnetic order, or give one to a crystal that really has none."], "caution": "The crystal's structure or ground state is in some doubt; see the notes after the results.", "structure": {"cell": {"a": 6.278, "c": 5.844}, "sites": [["Cr", "4a", 0, 0, 0], ["As", "4a", 0, 0, 0.4829], ["O", "8b", 0, 0.1903, 0.7266], ["O", "8b", 0, 0.1907, 0.2587]], "relaxed_in": "r²SCAN+U (U = 1 eV on Cr)", "starting_structure": "a calculated one from the Open Quantum Materials Database"}, "values": {"filled_shells": {"Cr 3d": {"electrons_per_atom": 4.0, "centre_eV": -2.56, "lower_mark_eV": -6.1, "upper_mark_eV": -0.4}, "As 4s": {"electrons_per_atom": 0.7, "centre_eV": -10.86, "lower_mark_eV": -12.3, "upper_mark_eV": -6.3}, "As 4p": {"electrons_per_atom": 1.2, "centre_eV": -7.03, "lower_mark_eV": -8.8, "upper_mark_eV": -4.4}, "O 2p": {"electrons_per_atom": 4.9, "centre_eV": -4.2, "lower_mark_eV": -7.7, "upper_mark_eV": -1.8}}, "shares_within_0.3_eV_of_the_valence_band_top_percent": {"Cr 3d": 54, "O 2p": 43, "the rest": 3}, "shares_within_0.3_eV_of_the_conduction_band_bottom_percent": {"O 2p": 33, "As 4s": 32, "Cr 3d": 8, "As 4p": 6, "the rest": 20}, "shares_of_the_highest_filled_state_percent": {"Cr 3d": 51, "O 2p": 46, "the rest": 3}, "shares_of_the_lowest_empty_state_percent": {"As 4s": 32, "O 2p": 31, "Cr 3d": 9, "As 4p": 6, "the rest": 22}}, "ground_state": {"method": "r²SCAN+U", "program": "our DFT code", "energy_above_hull_meV_per_atom": 26, "magnetic_order": "antiferromagnetic"}, "notes_on_the_results": {"notes": ["The remaining notes are on the crystal's structure and ground state.", "The crystal lies 26 meV per atom above another structure of this formula, one from our own calculations in space group Pbcn.", "Another structure of this formula, one from the Materials Project in space group Imma, lies 9 meV per atom below the crystal."]}, "run_times": {"this_property": ["Our DFT code, r²SCAN+U single point with density of states (24 atoms, 144 k-points, 847-point k-mesh for the density of states, spin-polarised): 2.1 min on 16 vCPUs (Intel Xeon)."]}}